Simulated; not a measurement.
{"formula": "YTeI", "space_group": "Pmmn", "property": "band gap", "method": {"name": "HSE06, without phonons or spin–orbit coupling, but for the values that name the coupling", "program": "dft", "known_error": "In our tests on 150 semiconductors to which it gave 1 to 4 eV, HSE06 missed the measured gap by 0.3 eV on average, and was up to about 1 eV too narrow in ionic ones."}, "notes": ["The change that spin–orbit coupling makes to the gap is from HSE06 made self-consistent with it.", "In our tests on 16 gaps under 4 eV, HSE06 with the coupling was 0.2 eV narrower than measured on average, and it can be 1 eV narrower in an ionic crystal.", "Coordinates of k are in the reciprocal axes of the conventional cell."], "caution": "The crystal's structure or ground state is in some doubt; see the notes after the results.", "values": {"band_gap_eV": 2.04, "gap_type": "indirect", "valence_top_at": "Γ", "conduction_bottom_at": "zone-boundary point k = (0.5, 0, 0)", "least_direct_gap_eV": 2.08, "least_direct_gap_at": "Γ", "band_gap_with_spin_orbit_eV": 1.79, "least_direct_gap_with_spin_orbit_eV": 1.84}, "structure": {"origin_choice": 2, "cell": {"a": 4.325, "b": 6.1, "c": 8.654}, "sites": [["Y", "2a", 0.25, 0.25, 0.1348], ["Te", "2b", 0.25, 0.75, 0.118], ["I", "2b", 0.25, 0.75, 0.6193]], "relaxed_in": "r²SCAN+rVV10", "starting_structure": "a calculated one, made by putting other elements into a structure from the Materials Project or the Crystallography Open Database and relaxing it with the learned potential PET-OMat"}, "ground_state": {"method": "r²SCAN+rVV10", "program": "dft", "energy_above_hull_meV_per_atom": 4, "band_gap_eV": 1.67, "band_gap_with_spin_orbit_eV": 1.44, "magnetic_order": "none"}, "notes_on_the_results": {"notes": ["The remaining notes are on the crystal's structure and ground state.", "The crystal's relaxation moved far from the starting structure."]}, "run_times": {"this_property": ["HSE06 single point with band energies, 2 runs (6 atoms): 6 s (16 k-points, bands at 1 k-point) and 15 s (54 k-points, bands at 4 k-points) on 16 vCPUs (Intel Xeon).", "HSE06+SOC single point with band energies (6 atoms, 16 k-points, bands at 1 k-point): 22 s on 16 vCPUs (AMD EPYC).", "Together these used 11 vCPU-minutes."]}}